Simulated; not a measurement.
{"formula": "CsSrYBr6", "space_group": "P-31c", "property": "electric field gradients and quadrupole couplings", "method": {"name": "r²SCAN+rVV10", "program": "dft", "known_error": "In our tests on 74 crystals, 83 quadrupole couplings of various elements lay typically 10% from the measured ones, and within 25% four times in five, though small ones can be far off."}, "notes": ["The gradients are for atoms at rest. Vzz is the tensor's principal value of largest size. A coupling is the size of eQVzz/h, for the isotope's tabulated quadrupole moment Q (Stone, IAEA, INDC(NDS)-0833, 2021).", "The remaining notes are on the crystal's structure and ground state.", "The gap of a halide in r²SCAN+rVV10 is typically 25 to 35% too narrow, by our tests."], "values": {"sites": {"Cs": {"Vzz_1e21_V_per_m2": 0.35, "asymmetry": 0.0, "isotope": "133Cs", "quadrupole_coupling_size_MHz": 0.029, "highest_NQR_line_MHz": 0.006}, "Sr": {"Vzz_1e21_V_per_m2": 1.01, "asymmetry": 0.0, "isotope": "87Sr", "quadrupole_coupling_size_MHz": 7.42, "highest_NQR_line_MHz": 1.24}, "Y": {"Vzz_1e21_V_per_m2": -1.15, "asymmetry": 0.0}, "Br": {"Vzz_1e21_V_per_m2": 7.42, "asymmetry": 0.63, "Vzz_axis": "towards a neighbouring Y", "isotope": "79Br", "quadrupole_coupling_size_MHz": 55.4, "highest_NQR_line_MHz": 29.5}}}, "structure": {"cell": {"a": 7.69, "c": 14.588}, "sites": [["Cs", "2b", 0, 0, 0], ["Sr", "2c", "1/3", "2/3", 0.25], ["Y", "2d", "2/3", "1/3", 0.25], ["Br", "12i", 0.0227, 0.3943, 0.6361]], "relaxed_in": "r²SCAN+rVV10", "starting_structure": "a calculated one from the Alexandria database"}, "ground_state": {"method": "r²SCAN+rVV10", "program": "dft", "energy_above_hull_meV_per_atom": 51, "magnetic_order": "none"}, "notes_on_the_results": {"notes": ["By Löwdin's projections, Br's p orbital along the axis of Vzz holds 1.76 electrons, and the two across it 1.84 each on average. These counts move charge from anions to cations, so they compare only between sites with like neighbours, and to about 0.03 electron. In our tests an imbalance of under 0.2 electron followed the gradient poorly."]}, "run_times": {"this_property": ["r²SCAN+rVV10 single point with electric field gradients (18 atoms, 75 k-points): 12 s on 16 vCPUs (Intel Xeon).", "r²SCAN+rVV10 single point (18 atoms, 75 k-points): 23 s on 16 vCPUs (Intel Xeon).", "Together these used 9.3 vCPU-minutes."]}}